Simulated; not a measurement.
{"property": "adsorption energy", "adsorbate": "MeCpH", "adsorbate_name": "1-methylcyclopentadiene", "adsorbate_formula": "C6H8", "surface": "bare Cu(111)", "series": ["Adsorption of the cyclopentadienes on bare Cu(111), changing the alkyl groups", "Adsorption of MeCpH on the metals, nitrides and oxides that meet in selective deposition, changing the surface"], "definition": "The energy of the slab with one adsorbate, less those of the relaxed clean slab and the free adsorbate, so that a negative one means binding. It has no zero-point, thermal or spin–orbit term.", "method": "Plane-wave PAW DFT, with a dipole correction and Gaussian smearing of 0.2 eV, extrapolated to none. r²SCAN+rVV10 relaxed the slabs at a cutoff of 570 eV with a shifted 2×2 mesh, and their energies are single points with a shifted 4×4 mesh. rev-vdW-DF2 and vdW-DF2 each relaxed the lowest structure and its references again, with no search of its own (so a looser form may be lower in it) and with the slab scaled to its own lattice, at 510 eV (570 for vdW-DF2). The free adsorbate is in a box, at Γ with 0.01 eV of smearing, relaxed from a conformer that the learned potential OrbMol chose. The DFT code's cutoffs are the middle of a smooth edge, and its single points have its search for lower electronic states. The slab's runs have no spin.", "slab": "The slab was cut from the bulk crystal, with 4 atomic layers. The lowest 2 are held at the bulk's places. Its cell has 64 Cu, and one adsorbate on one side, which is 1.14 per nm².", "search": "The learned potential PET-MAD with D3 and another learned potential proposed poses from 240 starts and 56 further moves. DFT took a few steps in 3 trials, and went on to relax 3. The search was for the whole molecule, and didn't look for its reactions, whose products may lie much lower. Starts were put in contact, so a barrier may lie between the gas and a structure here.", "known_errors": "Against 16 measured energies of NH₃ and small organic molecules on Cu, Ag, Au and Pt, r²SCAN+rVV10 failed our check. It missed them by 0.22 eV on average (31% of their mean), always binding too strongly, and changes between like cases by 0.22 eV (42%). The other methods' errors in the energies were 11% in rev-vdW-DF2, 34% in vdW-DF2 and 55% in RPBE (4 cases). Against the RPA on its own structures, on Cu, Ru, Mo and TiN, r²SCAN+rVV10 bound molecules more strongly by 0.42 eV on average (44%, in 38 cases), and atoms and radicals by 0.45 eV (12%, in 17). rev-vdW-DF2 did so by 21% and 13%. In 70 random cases, two searches that were at least as thorough as this one differed by over 0.05 eV in five (by up to 1.2 eV, or about 50%), and in a sixth only one of them found a minimum with the molecule whole. So a lower structure is missed in a few per cent or more. In 25 cases, 1.3 to 2 times the area moved the energy by 0.02 eV on average (1%), and 0.19 at most. On ten metallic faces two more held layers moved CO's and O's energies by 0.06 eV on average (2%), and by 0.13 at most.", "adsorption_energy_eV": {"r²SCAN+rVV10": -0.97, "rev-vdW-DF2": -0.71, "vdW-DF2": -0.52}, "agreement": "The 3 functionals agree on the sign. They span 0.45 eV, or 46% of r²SCAN+rVV10's value.", "log10_of_the_desorption_rate_per_s": {"about": "Only an estimate, which takes the binding energy for the barrier. Its prefactor of 1e16 per second is assumed, and could be off by two or three powers of ten. Each 0.1 eV of error in the energy is about another, and r²SCAN+rVV10 mostly binds too strongly, so the true rate is probably higher, and may lie outside the range. A reaction may come first.", "150 °C": {"r²SCAN+rVV10": 4, "range_over_the_functionals": [4, 10]}, "300 °C": {"r²SCAN+rVV10": 7, "range_over_the_functionals": [7, 11]}}, "in_r²SCAN+rVV10": {"geometry": {"about": "A bond here is a distance within 0.4 Å of the sum of two covalent radii, or 0.3 Å with H.", "binding": "3 of its C are each bonded to 1 Cu of the surface.", "bonds_to_the_surface": {"adsorbate C (which had bonds to 2 C and 1 H) to surface Cu": {"ang": [2.23, 2.32, 2.47], "bond_index_ICOBI": [0.18, 0.13, 0.07]}}, "height_of_its_lowest_C_over_the_outermost_Cu_ang": 2.25, "its_most_changed_bonds_free_and_adsorbed_ang": {"C–C": [[1.346, 1.389], [1.349, 1.367], [1.497, 1.509], [1.459, 1.462]]}, "largest_move_in_the_slab_but_for_H_ang": {"Cu": 0.17}, "shortest_distance_to_its_periodic_images_ang": 4.58}, "parts_of_the_energy_eV": {"straining_the_slab": 0.12, "straining_the_adsorbate": 0.25, "between_its_periodic_images_without_the_slab": 0.0, "joining_the_two_in_those_shapes": -1.34}, "rVV10's_term_within_the_whole_eV": -0.56, "bader_charges_e": {"net_on_the_adsorbate's_atoms": -0.04, "at_its_closest_bonds_before_and_after": {"adsorbate C (which had bonds to 2 C and 1 H)": [-0.05, -0.12], "surface Cu": [-0.03, 0.12]}}, "dipole_of_the_free_adsorbate_debye": 0.83, "work_function_clean_and_covered_eV": [4.93, 3.61], "d_band_centre_of_the_clean_site_from_the_fermi_level_eV": {"Cu": -2.6}, "structure": {"about": "In Å, from the slab's nearest atom, with z along the outward normal.", "cell_ang": [[10.07, 0.0, 0.0], [-5.035, 8.721, 0.0], [0.0, 0.0, 27.0]], "adsorbate": ["C -0.61 -3.79 2.98", "C -0.52 -2.37 2.57", "C -1.54 -1.50 2.28", "C -1.00 -0.16 2.09", "C 0.39 -0.20 2.18", "C 0.77 -1.59 2.63", "H -1.61 -4.19 2.80", "H 0.10 -4.42 2.43", "H -0.38 -3.89 4.04", "H -2.59 -1.74 2.32", "H -1.61 0.74 2.10", "H 1.01 0.66 2.36", "H 1.61 -2.06 2.12", "H 1.08 -1.53 3.69"], "nearest_atoms_of_the_slab": ["Cu 0.00 0.00 0.00", "Cu 1.28 -2.22 -0.22", "Cu -1.29 -2.22 -0.08", "Cu -2.56 0.00 -0.21", "Cu -0.01 -4.39 -0.20", "Cu -1.28 2.20 -0.21", "Cu -3.81 -2.20 -0.19", "Cu 1.25 2.19 -0.19", "Cu 2.52 -0.01 -0.18", "Cu -2.54 -4.39 -0.18", "Cu 3.77 -2.20 -0.18", "Cu 2.51 -4.38 -0.17", "Cu -3.80 2.17 -0.18", "Cu -1.27 -6.55 -0.18"]}}, "as_the_other_functionals_relaxed_it": {"rev-vdW-DF2": {"lattice_longer_by_percent": 1.3, "binding": "2 of its C are each bonded to 1 Cu of the surface.", "bond_from_its_C_to_Cu_ang": 2.33}, "vdW-DF2": {"lattice_longer_by_percent": 5.4, "binding": "No atom of it is within bonding distance of the surface, and it has no ordinary hydrogen bond.", "distance_from_its_H_to_Cu_ang": 2.82}}, "orbital_levels_from_the_vacuum_eV": {"about": "An empty level within 1.2 eV of the vacuum is left out.", "r²SCAN+rVV10": {"free_adsorbate": {"highest_filled": -5.15}}}, "runs_below": "They are those on the slab with its adsorbate, and any that ran out of memory. The references' had like inputs, and are left out with their warnings. The first steps were stopped after six on purpose, which the DFT code can call a failure.", "run_times": ["relaxations with a learned potential, and not DFT (78 atoms): 25 s on one shared H100.", "search for poses with the learned potential PET-MAD-S 1.6.0 and D3 (78 atoms): 1,562 s on 16 vCPUs (AMD EPYC).", "r²SCAN+rVV10 first steps from several poses in the DFT code (78 atoms): 942 s on 8 vCPUs (AMD EPYC).", "r²SCAN+rVV10 relaxation, 3 runs (78 atoms): 513 to 985 s each on 8 vCPUs (AMD EPYC).", "r²SCAN+rVV10 single point, 2 runs (78 atoms): 284 to 534 s each on 16 vCPUs (AMD EPYC).", "rev-vdW-DF2 relaxation (78 atoms): 554 s on 8 vCPUs (AMD EPYC).", "rev-vdW-DF2 single point (78 atoms): 61 s on 16 vCPUs (AMD EPYC).", "vdW-DF2 relaxation (78 atoms): 429 s on 8 vCPUs (AMD EPYC).", "vdW-DF2 single point (78 atoms): 137 s on 16 vCPUs (AMD EPYC)."]}